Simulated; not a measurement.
{"formula": "Si2ON2", "space_group": "Cmc2_1", "property": "point defect", "of": {"defect": "Si vacancy"}, "method": {"name": "HSE06 supercell at one k-point, with the atoms relaxed from where r²SCAN left them after a search in PBEsol, and corrected for its size, with r²SCAN's changes of energy in a larger supercell of 160 atoms", "program": "VASP 6.6.1, with our DFT code for the band gap and the permittivities, and pydefect 0.10.1 for the correction", "known_error": "This sort of defect wasn't checked systematically, but donors' levels deeper than 0.1 eV were 0.3 eV from measured ones on average, and anion vacancies' 0.5 eV; those tests had no larger supercell and no relaxation in the hybrid."}, "notes": ["Charges from +4 to −4 were calculated, in a supercell of 80 atoms whose images lie 10.5 Å apart. There, at one mean-value k-point, away from Γ, VASP relaxed 73 defect structures with PBEsol, and then, with r²SCAN, the best at each charge that the defect held. A relaxation stops, often at its first step in the second functional, once it is predicted to gain under 4 meV more in the first or 8 meV in the second, and that gain is counted. One that runs out of steps may have up to 50 meV left. The size correction (after Kumagai and Oba) uses a static permittivity of 5.3 to 6.4 by axis.", "At a charge of −2 or above, the vacancy's holes can bond the anions around it in many ways. So further starting structures brought those anions together, or moved one towards the empty site. The most promising new structures, if any, were also relaxed in r²SCAN, and count where it finds them clearly lower. A still lower one isn't ruled out.", "The remaining notes are on the crystal's structure and ground state.", "The gap in r²SCAN is typically 20 to 30% too narrow, by our tests."], "caution": "Some of these results are doubtful; see the notes after them.", "values": {"host_band_gap_eV": 6.59, "stable_charges": null, "transition_levels": [{"charges": "+3/+2", "above_valence_band_eV": null, "below_conduction_band_eV": null}, {"charges": "+2/+1", "above_valence_band_eV": 1.18, "below_conduction_band_eV": 5.41}, {"charges": "+1/0", "above_valence_band_eV": 1.19, "below_conduction_band_eV": 5.4}, {"charges": "0/-2", "above_valence_band_eV": 2.58, "below_conduction_band_eV": 4.0}, {"charges": "-2/-4", "above_valence_band_eV": 4.37, "below_conduction_band_eV": 2.21}]}, "structure": {"cell": {"a": 8.885, "b": 5.501, "c": 4.856}, "sites": [["Si", "8b", 0.1768, 0.1506, 0], ["O", "4a", 0, 0.2108, 0.0513], ["N", "8b", 0.2183, 0.1241, 0.6552]], "relaxed_in": "r²SCAN", "starting_structure": "a measured one from the Crystallography Open Database"}, "ground_state": {"method": "r²SCAN", "program": "our DFT code", "energy_above_hull_meV_per_atom": 0, "magnetic_order": "none"}, "notes_on_the_results": {"notes": ["VASP then relaxed the perfect cell and nine of the defect's structures in HSE06, on the same lattice. The perfect cell's atoms moved by up to 0.03 Å, which gained 0.02 eV, and the defect's structures were given the same moves beforehand. The valence-band top is the perfect cell's highest level, moved by r²SCAN's step from its k-point to the true top. The gap of 6.59 eV is HSE06's by our DFT code on r²SCAN's structure, less the 0.02 eV by which relaxing narrowed it at the cell's k-point.", "The study in r²SCAN has these doubts. At a charge of +3, but for the move of the valence-band top to HSE06's, holes are bound hardly more deeply than in the perfect crystal, if at all, and may lie on the host. So that charge isn't counted. Whether a charge more positive than +1 is stable isn't known, since that turns on an energy that this method can't give. The hybrid started only from its structures, so a level beside a charge of +3 isn't settled here either.", "A hybrid can put a charge's structures and spins in another order than r²SCAN does, and tends to favour bonds between anions. So any other one that r²SCAN had relaxed was to be repeated too, if by r²SCAN's differences of energy it would come within 0.5 eV of being stable in HSE06, or within 0.8 eV where it has more such bonds than r²SCAN's choice. That added two relaxations, at a charge of +2 and 0, but none of them changes the stable states. These states were compared only in the first supercell.", "With r²SCAN, VASP also relaxed the states that are stable or nearly so in a larger supercell, of 160 atoms whose images lie 13.2 Å apart, and corrected them likewise. That changed their energies by −0.22 eV at +4, −0.05 eV at +3, +0.06 eV at +2, −0.11 eV at +1, −0.08 eV at 0, +0.32 eV at −1, +0.21 eV at −2, −0.23 eV at −3 and −0.39 eV at −4. HSE06 wasn't run in that cell, and its energies at those charges are given the same changes. A still larger cell might move a level by up to as much again, either way.", "As the Fermi level rises through the gap, the defect's charge seems to go from +3 to +2, then +1, then 0, then −2, then −4. (+3/+2) isn't settled, and came out 1.16 eV above the valence-band top and 5.42 eV below the conduction-band bottom. (+2/+1) lies 1.18 eV above the valence-band top and 5.41 eV below the conduction-band bottom. (+1/0) lies 1.19 eV above the valence-band top and 5.40 eV below the conduction-band bottom. (0/−2) lies 2.58 eV above the valence-band top and 4.00 eV below the conduction-band bottom. It takes more than one electron at once (negative U), and there the charge −1 lies 0.10 eV higher. (−2/−4) lies 4.37 eV above the valence-band top and 2.21 eV below the conduction-band bottom. It takes more than one electron at once (negative U), and there the charge −3 lies 0.11 eV higher.", "Counting from the valence-band top, the study from r²SCAN's energies, in HSE06's gap of 6.61 eV on r²SCAN's structure, has (+3/+1) at 1.08 eV; (+1/0) at 1.20 eV; (0/−2) at 2.62 eV; (−2/−3) at 4.15 eV; (−3/−4) at 4.43 eV. Not all of that study's levels are settled.", "At a charge of −4, its nearest O (at first 1.62 Å away) moves about 0.3 Å outwards, and its 3 nearest N (at first 1.72 Å away) move about 0.2 Å outwards. At a charge of −2, one Si atom nearby moves 1.8 Å, to lie between two empty sites, and then has 2 O at 1.68 to 1.77 Å and 3 N at 1.80 to 2.00 Å, and two N have formed a bond of 1.54 Å. At a charge of 0, one N atom nearby moves 1.9 Å, into the empty site, and then has 2 N at 1.32 to 1.35 Å. At a charge of +1, with one unpaired electron and 73% of the atoms' spin on one O, one N atom nearby moves 1.9 Å, into the empty site, and then has 2 N at 1.31 Å. At a charge of +2, one N atom nearby moves 1.8 Å, into the empty site, and then has 2 N at 1.41 to 1.44 Å and 1 O at 1.62 Å.", "At a charge of +4 it can rearrange, but the best such structure that was found misses being stable by 0.15 eV where it comes nearest: one O atom nearby moves 2.6 Å, into the empty site, and then has 1 N at 1.33 Å, and 4 atoms have between them formed 2 N–N bonds of 1.30 Å and 1 N–O bond of 1.33 Å.", "The defect's own relaxation in HSE06 gained 0.08 eV at +4, 0.08 eV at +3, 0.02 eV at +2, 0.10 eV at +1, 0.05 eV at 0, 0.02 eV at −1, 0.02 eV at −2, 0.08 eV at −3 and 0.01 eV at −4.", "No figures are given for its capture of an electron at a charge of 0, since the larger supercell changed the energies of the two charges very unequally, but the atoms' relaxation between them was calculated only in the smaller one.", "At a charge of +2 it has in effect become N on Si's site beside a vacancy of N. No barrier to that change was calculated, so a plain vacancy may persist, with other levels. Only the nearest neighbours are listed, so longer bonds may be left out.", "The charge +1 is stable by only 0.01 eV, which is within this method's error, so it may not be stable at all. HSE06 often makes so wide a gap too narrow, by a few tenths of an eV or, in the widest, by over 2 eV, so levels may lie further from one edge or both than is given, and one just inside the true gap may be missed."]}, "run_times": {"this_property": ["Our DFT code, r²SCAN single point (10 atoms, 72 k-points): 4 s on 4 vCPUs (AMD EPYC).", "Our DFT code, HSE06 single point with band energies (10 atoms, 60 k-points, bands at 2 k-points): 28 s on 16 vCPUs (AMD EPYC).", "Our DFT code, r²SCAN single point with band energies (10 atoms, 180 k-points, bands at 4 k-points): 5 s on 4 vCPUs (AMD EPYC).", "Our DFT code, r²SCAN DFPT Γ-point phonons, permittivity and Born charges with their ground state (10 atoms, 72 k-points, further k-points of its own for the field's response): 14 s on 16 vCPUs (AMD EPYC).", "pydefect, finite-size charge corrections, 91 runs: 2 to 3 s each on 4 vCPUs, summing to 3.5 min.", "Its runs, timed or not, include those on the perfect crystal, and the semilocal search for the defect's structures."]}}